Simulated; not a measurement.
{"formula": "PuGa4", "space_group": "Imma", "property": "altermagnetism and spin splitting", "method": {"name": "r²SCAN", "program": "dft", "known_error": "Its classing of a given order agreed with a second analysis for all 137 antiferromagnets in our tests, so it is as sure as the calculated order and structure."}, "notes": ["These values belong to the calculated collinear order, which may well not be the real one, and another order would have others.", "In the calculated order, spins are opposed in all of the Pu–Pu pairs at 4.27 Å and in none at 4.37 Å. The real crystal's pattern can be another.", "The values leave out spin–orbit coupling.", "The remaining notes are on the crystal's structure and ground state.", "A partly filled 5f shell has several states in r²SCAN, and a calculation can end in one that is up to 0.1 eV per atom above the lowest, with another gap and another ranking of the magnetic orders. In our tests, r²SCAN's volumes for metals with moments on plutonium ran from 6% too small to 10% too large.", "The moments on plutonium are the spins alone, without the orbital moment, which opposes the spin and is usually as large or larger. The real moments on plutonium, and their order, may be quite different, and in many such metals they vanish. With five 5f electrons plutonium's real moment is about 1 μB at most, and with six it is zero, so a larger spin here doesn't mean a larger real moment.", "DFT can miss strong correlation in the 5f bands of plutonium, so the real states at the Fermi level may be quite different.", "r²SCAN can give a metal moments that are too large, or that the real one lacks, and can choose the wrong order."], "caution": "The crystal's structure or ground state is in some doubt; see the notes after the results.", "structure": {"cell": {"a": 4.369, "b": 6.338, "c": 13.625}, "sites": [["Pu", "4e", 0, 0.25, 0.3848], ["Ga", "4a", 0, 0, 0], ["Ga", "4e", 0, 0.25, 0.6071], ["Ga", "8h", 0, 0.0382, 0.8017]], "relaxed_in": "r²SCAN", "starting_structure": "a measured one from the Crystallography Open Database"}, "values": {"is_altermagnet": false, "largest_spin_moment_within_a_sphere_μB": 5.0}, "ground_state": {"method": "r²SCAN", "program": "dft", "energy_above_hull_meV_per_atom": 19, "magnetic_order": "antiferromagnetic"}, "notes_on_the_results": {"notes": ["It isn't an altermagnet, since a translation takes one spin's atoms to the other's, which makes the two spins' bands the same at every k-point. None of the orders that were searched is one.", "The remaining notes are on the crystal's structure and ground state.", "In its magnetic order, a distortion strains the crystal by up to 0.2%, which is averaged out in the structure that is given.", "Spin–orbit coupling takes the ground state's density of states at the Fermi level from 0.47 to 0.60 per eV per atom."]}}